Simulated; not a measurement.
{"material": "amorphous Ga₀.₈B₀.₂O₁.₀₉N₀.₂₇ on 4H-SiC", "family": "amorphous insulators on GaN and silicon carbide", "design": {"channel": "4H-SiC", "host": "Ga", "guest": "B", "share": 0.2, "nitrogen": 0.2}, "what": "one cell of amorphous Ga₀.₈B₀.₂O₁.₀₉N₀.₂₇", "formula": "Ga44B11N15O60", "method": "Quenched from the melt with the learned potential PET-MAD, which also gave the vibrations, and relaxed with its cell in r²SCAN (our DFT code). The gap with vibrations is from one snapshot, so its difference from the gap at rest is noisy. A gap is at Γ. It passes over one filled level for every 20 anions, and up to as many empty ones that are spread over fewer than ten atoms. The optical permittivity is from r²SCAN in VASP.", "check_against_measurements": {"summary": "Barriers for holes were compared with 18 photoemission values from three groups, mostly of simple oxides on GaN. A change of insulator within one group's values was 0.63 eV off, against 1.03 eV for predicting no change, but among the metal oxides alone it was hardly better than predicting no change. Barriers for electrons failed the same check (1.6 eV off, no better than no change), and oxynitrides, the interface's own dipole and the other properties are unchecked.", "properties": {"barrier for holes": {"bar": "missed, with an error in a change of 0.63 eV, where 0.5 was allowed and predicting no change gives 1.03", "least_change_taken_as_resolved": "0.65 eV"}}, "failed": {"barrier for electrons": "an error in a change of 1.63 eV, against a bar of 0.50 and 1.60 for predicting no change"}}, "known_limit": "Against 12 measured cases on GaN and SiC, ten of this method's conduction edges were within about 0.8 eV, as often high as low. MgO's was about 3 eV too low, and that of an oxide of Al and Ti 1.5 eV too high. So a change in the barrier for electrons between insulators was no better than predicting none.", "caveats": ["By our own rule, a cell is partly crystallised if its cations' strongest Bragg peak is over half a perfect crystal's. Glassy ones have 0.15 to 0.4 of it, and some lie between.", "The hybrid's gaps of these glasses can miss those of real films by about 2 eV either way. Silica's is 9.9 eV against a measured 8.9 (Afanas'ev and Stesmans, 2000), and MgO's barriers on GaN are 2.3 eV for holes and 0.1 for electrons, against a measured 1.2 and 2.8 (Supardan and colleagues, 2019)."], "quench_ps": 15.0, "partly_crystallised": false, "density_g_cm3": 4.469, "optical_permittivity_zz": 3.413, "gap_ev": {"r2scan": 2.348, "hse06": 3.351, "dielectric_dependent_pbe0": 4.477, "dielectric_dependent_pbe0_with_vibrations": 4.149}, "cations": {"B": {"anions_around": 3.091, "median_bond_angstrom": 1.412}, "Ga": {"anions_around": 4.182, "median_bond_angstrom": 1.891}}, "largest_force_left_ev_angstrom": 0.028, "structure_from_learned_potential": {"lattice_angstrom": [[11.783, 0.0, 0.0], [0.0, 11.783, 0.0], [0.0, 0.0, 11.783]], "sites_fractional": [["O", 0.9527, 0.3386, 0.5101], ["O", 0.2722, 0.7072, 0.2145], ["O", 0.8382, 0.9615, 0.9511], ["O", 0.2114, 0.8283, 0.9828], ["Ga", 0.927, 0.3135, 0.9987], ["O", 0.0212, 0.9881, 0.4073], ["O", 0.8357, 0.55, 0.4067], ["Ga", 0.6479, 0.3168, 0.3931], ["O", 0.1928, 0.8824, 0.724], ["B", 0.1643, 0.9314, 0.0399], ["Ga", 0.1165, 0.5456, 0.7089], ["Ga", 0.4345, 0.543, 0.3743], ["Ga", 0.6884, 0.8102, 0.7609], ["Ga", 0.3162, 0.5251, 0.8689], ["Ga", 0.5443, 0.0277, 0.1686], ["B", 0.8923, 0.9146, 0.8508], ["N", 0.4491, 0.4803, 0.2284], ["O", 0.4801, 0.1336, 0.7458], ["B", 0.797, 0.8293, 0.4708], ["Ga", 0.1977, 0.6943, 0.0702], ["O", 0.1937, 0.4492, 0.8011], ["O", 0.7232, 0.1997, 0.4631], ["O", 0.6195, 0.7106, 0.8622], ["O", 0.1458, 0.3425, 0.4514], ["B", 0.2463, 0.8896, 0.6147], ["Ga", 0.4613, 0.3127, 0.1932], ["O", 0.4515, 0.8976, 0.1565], ["Ga", 0.1143, 0.3316, 0.2989], ["O", 0.994, 0.9628, 0.8324], ["O", 0.5399, 0.2955, 0.6448], ["O", 0.9633, 0.3421, 0.8562], ["B", 0.4468, 0.2323, 0.6964], ["O", 0.6107, 0.5343, 0.0084], ["O", 0.7253, 0.1359, 0.685], ["Ga", 0.0018, 0.7939, 0.1564], ["Ga", 0.5549, 0.7978, 0.504], ["O", 0.6183, 0.076, 0.0397], ["Ga", 0.6835, 0.943, 0.9782], ["N", 0.8457, 0.8211, 0.7816], ["O", 0.2394, 0.2778, 0.9319], ["B", 0.5358, 0.8133, 0.1353], ["Ga", 0.8861, 0.44, 0.7668], ["O", 0.0955, 0.3041, 0.6466], ["O", 0.3394, 0.9545, 0.6167], ["N", 0.8767, 0.8015, 0.2594], ["O", 0.8144, 0.2361, 0.073], ["Ga", 0.721, 0.6171, 0.9326], ["O", 0.5729, 0.7604, 0.6577], ["Ga", 0.7515, 0.7441, 0.1744], ["N", 0.0494, 0.6535, 0.1046], ["N", 0.669, 0.314, 0.8857], ["O", 0.0176, 0.1772, 0.0217], ["Ga", 0.597, 0.0411, 0.7015], ["O", 0.2537, 0.9507, 0.294], ["Ga", 0.9367, 0.5886, 0.0137], ["O", 0.0406, 0.5803, 0.4066], ["O", 0.5012, 0.7083, 0.1614], ["Ga", 0.5186, 0.4455, 0.6005], ["N", 0.8596, 0.5698, 0.8653], ["N", 0.3461, 0.67, 0.8104], ["Ga", 0.2056, 0.2886, 0.7584], ["Ga", 0.8556, 0.2253, 0.2308], ["Ga", 0.4959, 0.6661, 0.7641], ["O", 0.8992, 0.7881, 0.5007], ["O", 0.0883, 0.7704, 0.3184], ["O", 0.1674, 0.1984, 0.2478], ["O", 0.5433, 0.5224, 0.7278], ["Ga", 0.4242, 0.9896, 0.4963], ["Ga", 0.8387, 0.2298, 0.5771], ["O", 0.3452, 0.28, 0.6912], ["N", 0.8634, 0.0701, 0.2118], ["Ga", 0.6822, 0.5958, 0.4012], ["Ga", 0.2547, 0.0861, 0.198], ["N", 0.0526, 0.9247, 0.0885], ["O", 0.1842, 0.4729, 0.2464], ["O", 0.4393, 0.8541, 0.4047], ["Ga", 0.9465, 0.0444, 0.0756], ["Ga", 0.3567, 0.8302, 0.2704], ["O", 0.1575, 0.1374, 0.8062], ["Ga", 0.8317, 0.4654, 0.2351], ["Ga", 0.1475, 0.8946, 0.3971], ["Ga", 0.5527, 0.4016, 0.943], ["N", 0.7084, 0.5919, 0.2371], ["O", 0.3263, 0.3258, 0.1043], ["O", 0.9169, 0.1072, 0.5318], ["O", 0.5805, 0.0701, 0.3176], ["Ga", 0.9459, 0.7036, 0.3769], ["O", 0.8123, 0.6925, 0.0401], ["O", 0.5696, 0.3132, 0.0874], ["O", 0.7426, 0.3371, 0.2718], ["B", 0.4734, 0.1449, 0.3333], ["Ga", 0.9458, 0.4989, 0.509], ["O", 0.0902, 0.6783, 0.8018], ["Ga", 0.9294, 0.6835, 0.7637], ["Ga", 0.6693, 0.0513, 0.4533], ["O", 0.4217, 0.1341, 0.2123], ["N", 0.2348, 0.0315, 0.0466], ["O", 0.4018, 0.1175, 0.4204], ["Ga", 0.2226, 0.7671, 0.8256], ["O", 0.0988, 0.0345, 0.5836], ["Ga", 0.8907, 0.9586, 0.3138], ["N", 0.4008, 0.4039, 0.9225], ["O", 0.3873, 0.4757, 0.5162], ["N", 0.6472, 0.855, 0.1103], ["O", 0.8908, 0.4534, 0.0834], ["O", 0.9581, 0.3426, 0.2637], ["O", 0.705, 0.7591, 0.4595], ["O", 0.5095, 0.2655, 0.337], ["O", 0.785, 0.9429, 0.4344], ["Ga", 0.3049, 0.4823, 0.1488], ["B", 0.327, 0.3316, 0.9832], ["B", 0.0105, 0.0475, 0.513], ["O", 0.2913, 0.606, 0.4134], ["Ga", 0.1655, 0.6202, 0.3149], ["N", 0.9614, 0.5464, 0.6609], ["O", 0.273, 0.5677, 0.0232], ["O", 0.2037, 0.8323, 0.5247], ["O", 0.216, 0.5685, 0.5957], ["O", 0.5343, 0.6478, 0.4311], ["N", 0.5768, 0.9714, 0.5542], ["O", 0.6173, 0.45, 0.4682], ["O", 0.7905, 0.353, 0.6677], ["Ga", 0.6724, 0.2725, 0.7396], ["B", 0.2902, 0.5475, 0.518], ["O", 0.6297, 0.9435, 0.8255], ["Ga", 0.0991, 0.0156, 0.7355], ["B", 0.073, 0.3219, 0.5369], ["Ga", 0.1618, 0.145, 0.9642], ["Ga", 0.6733, 0.2221, 0.0125], ["Ga", 0.5702, 0.5653, 0.1569]]}, "structure_after_r2scan": {"lattice_angstrom": [[11.959, -0.099, -0.132], [-0.099, 11.619, -0.284], [-0.132, -0.284, 11.659]], "sites_fractional": [["O", 0.9489, 0.3313, 0.5084], ["O", 0.2706, 0.7036, 0.2115], ["O", 0.8404, 0.9589, 0.9534], ["O", 0.2083, 0.8254, 0.9864], ["Ga", 0.9221, 0.3104, 0.9984], ["O", 0.0249, 0.9923, 0.4017], ["O", 0.8361, 0.5448, 0.403], ["Ga", 0.6533, 0.3187, 0.3965], ["O", 0.1999, 0.8786, 0.7225], ["B", 0.1607, 0.931, 0.0406], ["Ga", 0.1201, 0.5455, 0.7044], ["Ga", 0.4307, 0.5495, 0.3742], ["Ga", 0.691, 0.8077, 0.7592], ["Ga", 0.3189, 0.5214, 0.8665], ["Ga", 0.536, 0.0375, 0.1641], ["B", 0.8942, 0.9092, 0.8529], ["N", 0.4454, 0.483, 0.2266], ["O", 0.4876, 0.1354, 0.7473], ["B", 0.7987, 0.8323, 0.4741], ["Ga", 0.192, 0.6881, 0.0661], ["O", 0.1987, 0.4456, 0.7877], ["O", 0.7242, 0.1987, 0.4623], ["O", 0.624, 0.7167, 0.8661], ["O", 0.1361, 0.3597, 0.4555], ["B", 0.2511, 0.891, 0.6127], ["Ga", 0.4611, 0.3147, 0.1935], ["O", 0.4534, 0.9007, 0.1491], ["Ga", 0.1111, 0.3357, 0.2989], ["O", 0.9987, 0.9528, 0.8409], ["O", 0.5369, 0.2956, 0.6426], ["O", 0.9637, 0.3431, 0.8587], ["B", 0.4474, 0.2288, 0.6946], ["O", 0.6049, 0.5414, 0.0075], ["O", 0.7268, 0.1355, 0.6835], ["Ga", 0.0021, 0.7926, 0.1564], ["Ga", 0.5563, 0.8, 0.5058], ["O", 0.6172, 0.0749, 0.0405], ["Ga", 0.6868, 0.9392, 0.9832], ["N", 0.8468, 0.8164, 0.7773], ["O", 0.2314, 0.2836, 0.9284], ["B", 0.5381, 0.8159, 0.1375], ["Ga", 0.8907, 0.4372, 0.7642], ["O", 0.0927, 0.2857, 0.6406], ["O", 0.3415, 0.9603, 0.6175], ["N", 0.88, 0.7999, 0.2597], ["O", 0.8124, 0.2298, 0.0694], ["Ga", 0.7191, 0.615, 0.9303], ["O", 0.5682, 0.7607, 0.6605], ["Ga", 0.751, 0.7415, 0.1767], ["N", 0.0474, 0.6492, 0.1017], ["N", 0.6683, 0.3163, 0.8866], ["O", 0.015, 0.1778, 0.0221], ["Ga", 0.6012, 0.0396, 0.7044], ["O", 0.2593, 0.9525, 0.2895], ["Ga", 0.9311, 0.5843, 0.0119], ["O", 0.0406, 0.5857, 0.4064], ["O", 0.4999, 0.7149, 0.1761], ["Ga", 0.5185, 0.4467, 0.6008], ["N", 0.8559, 0.5692, 0.8602], ["N", 0.3506, 0.6713, 0.821], ["Ga", 0.2056, 0.2798, 0.7524], ["Ga", 0.8547, 0.2253, 0.23], ["Ga", 0.4957, 0.6708, 0.7707], ["O", 0.9027, 0.7988, 0.5023], ["O", 0.0903, 0.7721, 0.3154], ["O", 0.1715, 0.2009, 0.2574], ["O", 0.5414, 0.5234, 0.7353], ["Ga", 0.4243, 0.9913, 0.4962], ["Ga", 0.8398, 0.2252, 0.578], ["O", 0.344, 0.2679, 0.6873], ["N", 0.8628, 0.0681, 0.2104], ["Ga", 0.6846, 0.5969, 0.4057], ["Ga", 0.2543, 0.0886, 0.1985], ["N", 0.0534, 0.9248, 0.0927], ["O", 0.1828, 0.4724, 0.2443], ["O", 0.4399, 0.8536, 0.4014], ["Ga", 0.9478, 0.0426, 0.0758], ["Ga", 0.3619, 0.8283, 0.2628], ["O", 0.1536, 0.132, 0.8048], ["Ga", 0.8253, 0.4687, 0.2363], ["Ga", 0.1535, 0.9029, 0.392], ["Ga", 0.5505, 0.4008, 0.9427], ["N", 0.7043, 0.5927, 0.2398], ["O", 0.3277, 0.3213, 0.1005], ["O", 0.9156, 0.0986, 0.5358], ["O", 0.5767, 0.0734, 0.3173], ["Ga", 0.9522, 0.7115, 0.3787], ["O", 0.8129, 0.6902, 0.0418], ["O", 0.568, 0.314, 0.088], ["O", 0.7438, 0.3356, 0.2739], ["B", 0.4745, 0.1509, 0.3383], ["Ga", 0.9496, 0.4949, 0.5], ["O", 0.0928, 0.6784, 0.8037], ["Ga", 0.9324, 0.6797, 0.7627], ["Ga", 0.666, 0.0492, 0.4524], ["O", 0.4179, 0.1386, 0.2145], ["N", 0.2289, 0.0353, 0.0438], ["O", 0.4085, 0.1241, 0.4275], ["Ga", 0.2272, 0.7664, 0.8266], ["O", 0.0949, 0.0252, 0.5868], ["Ga", 0.8892, 0.9604, 0.3139], ["N", 0.4006, 0.3992, 0.9198], ["O", 0.3887, 0.4845, 0.5179], ["N", 0.6486, 0.8489, 0.11], ["O", 0.8813, 0.4531, 0.084], ["O", 0.9587, 0.3445, 0.2608], ["O", 0.7096, 0.757, 0.4758], ["O", 0.5123, 0.2727, 0.3404], ["O", 0.7796, 0.9408, 0.4283], ["Ga", 0.3014, 0.4808, 0.1474], ["B", 0.3258, 0.3301, 0.9791], ["B", 0.0098, 0.0434, 0.5142], ["O", 0.2907, 0.6099, 0.4148], ["Ga", 0.1648, 0.6227, 0.3149], ["N", 0.9664, 0.5407, 0.6575], ["O", 0.2651, 0.5584, 0.0195], ["O", 0.2069, 0.835, 0.5172], ["O", 0.2222, 0.5827, 0.6002], ["O", 0.5373, 0.6504, 0.4297], ["N", 0.5763, 0.9698, 0.5529], ["O", 0.6237, 0.4544, 0.4772], ["O", 0.7892, 0.3526, 0.6666], ["Ga", 0.6712, 0.2749, 0.7365], ["B", 0.2923, 0.5557, 0.5205], ["O", 0.6382, 0.9459, 0.8261], ["Ga", 0.096, 0.002, 0.7375], ["B", 0.0674, 0.3189, 0.5357], ["Ga", 0.1569, 0.1488, 0.9636], ["Ga", 0.6706, 0.2233, 0.0108], ["Ga", 0.5655, 0.5691, 0.1591]]}, "run_times": ["r²SCAN and HSE06 on the channel's crystal in our DFT code (8 atoms): 8 s on 16 vCPUs (Intel Xeon).", "melt, quench and vibrations of the glass with PET-MAD, 6 runs (130 atoms): 2,756 to 4,116 s each on 4 vCPUs (AMD EPYC).", "r²SCAN relaxation of the glass in our DFT code, 6 runs (130 atoms): 317 to 562 s each on 16 vCPUs (Intel Xeon).", "levels of the glass in our DFT code, once with HSE06 and twice with dielectric-dependent PBE0, 6 runs (130 atoms): 560 to 943 s each on 16 vCPUs (Intel Xeon).", "melt and quench of the insulator on the channel with PET-MAD, 10 runs (297 atoms): 691 to 2,737 s each on 16 vCPUs (AMD EPYC, Intel Xeon).", "r²SCAN relaxation of the stack in our DFT code, 10 runs (393 atoms): 170 to 499 s each on 16 vCPUs (Intel Xeon)."]}